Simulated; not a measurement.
{"formula": "MgZrIrAl", "space_group": "F-43m", "property": "elastic stiffness", "method": {"name": "r²SCAN, from the stresses under strains of about 1% with the atoms relaxed, at 0 K", "program": "dft", "known_error": "In our tests of r²SCAN on semiconductors and insulators without moments, the bulk modulus was typically 6% from the measured one (167 crystals), and the shear modulus 4%, mostly too high (57)."}, "notes": ["The constants are the independent ones, in Voigt's notation.", "The first three moduli are a polycrystal's, as Hill's means of Reuss's and Voigt's bounds, and they give the sound speeds and the Debye temperature. The hydrostatic bulk modulus is a single crystal's, in the limit of zero pressure. The minimum conductivity is Cahill's estimate of what vibrations alone would carry in the same solid fully disordered, at high temperature, and isn't the crystal's.", "An elastically stable crystal can still have unstable vibrations.", "The values leave out spin–orbit coupling.", "The remaining notes are on the crystal's structure and ground state.", "In an intermetallic compound, boride, carbide or silicide of a transition metal, the gap in r²SCAN can be too wide as well as too narrow."], "values": {"bulk_modulus_GPa": 150, "shear_modulus_GPa": 67.5, "young_modulus_GPa": 176, "poisson_ratio": 0.3, "elastically_stable": true, "elastic_constants_GPa": {"C11": 199, "C12": 126, "C44": 102}, "density_g_per_cm3": 8.39, "hydrostatic_bulk_modulus_GPa": 150, "bulk_modulus_bounds_GPa": [150, 150], "shear_modulus_bounds_GPa": [59.2, 75.7], "universal_anisotropy_index": 1.4, "bulk_over_shear_modulus": 2.23, "young_moduli_along_x_y_z_GPa": [101, 101, 101], "linear_compressibilities_along_x_y_z_per_TPa": [2.22, 2.22, 2.22], "longitudinal_sound_speed_km_per_s": 5.35, "transverse_sound_speed_km_per_s": 2.84, "mean_sound_speed_km_per_s": 3.17, "debye_temperature_K": 370, "minimum_lattice_thermal_conductivity_W_per_m_K": 0.94}, "structure": {"cell": {"a": 6.422}, "sites": [["Mg", "4a", 0, 0, 0], ["Zr", "4c", 0.25, 0.25, 0.25], ["Ir", "4b", 0.5, 0.5, 0.5], ["Al", "4d", 0.75, 0.75, 0.75]], "relaxed_in": "r²SCAN", "starting_structure": "a calculated one from the Open Quantum Materials Database"}, "ground_state": {"method": "r²SCAN", "program": "dft", "energy_above_hull_meV_per_atom": 53, "magnetic_order": "none"}, "run_times": {"this_property": ["r²SCAN relaxation in a fixed cell for the elastic constants, 2 runs (4 atoms, 7×7×7 k-mesh, 4 steps): 13 to 17 s each on 4 vCPUs (AMD EPYC)."]}}